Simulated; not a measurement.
{"formula": "IrGe", "space_group": "Pnma", "property": "relaxed structure and ground state", "method": {"name": "OFR2", "program": "VASP 6.6.1", "in_general": "The crystal is relaxed with density functional theory in VASP, a plane-wave PAW code, using OFR2, a meta-GGA functional that takes the density's Laplacian in place of the orbitals' kinetic energy, with spin. DFT starts from a learned potential's guess (PET-MAD or PET-OMat) where that lies near the starting structure, and from the starting structure too where the guess goes far. A few collinear magnetic orders are tried wherever a moment survives, and the relaxation keeps the starting symmetry unless such an order lowers it. All this is at 0 K, for perfectly ordered crystals, without zero-point energy, spin–orbit coupling, a Hubbard U or long-range dispersion forces. VASP gives the energies, forces and stresses, and our own optimiser moves the atoms and the cell, with the stress corrected for the finite cutoff. In our tests 14 of 17 magnets with up to four atoms gave a result, for 4 to 38 core-hours each, and most larger ones hadn't after three hours on 16 CPUs. Its stress missed its energy's slope by enough to move the volumes of elemental H, Mn and Fe by 4 to 5%, and its forces on Zr were noisy by up to 0.08 eV/Å. Two elements that it doesn't take here converged in it to energies that seem too low by over 0.1 eV per atom, and a compound could do the same.", "caveats": ["In our tests this functional took one or more elements, which it isn't run on, to energies that seem too low by over 0.1 eV per atom. A compound could do the same."]}, "values": {"volume_Å3_per_atom": 15.53, "density_g_per_cm3": 14.16, "formation_energy_eV_per_atom": -0.32, "band_gap_eV": 0.0, "magnetic_order": "none"}, "structure": {"cell": {"a": 5.531, "b": 3.601, "c": 6.236}, "sites": [["Ir", "4c", 0.0021, 0.25, 0.2113], ["Ge", "4c", 0.1963, 0.25, 0.5812]], "relaxed_in": "OFR2", "starting_structure": "a measured one from the Crystallography Open Database", "before_relaxation": {"space_group": "Pnma", "cell": {"a": 5.611, "b": 3.49, "c": 6.281}, "sites": [["Ir", "4c", 0.01, 0.25, 0.192], ["Ge", "4c", 0.185, 0.25, 0.59]]}}, "measured": ["Measured at an unlisted temperature: a = 5.611 Å, b = 3.490 Å and c = 6.281 Å (Wyckoff, Crystal Structures, volume 1, 1963; COD 9008933). The relaxed volume is 1.0% larger. In the measured cell, the relaxed fractional coordinates put every atom within 0.13 Å of its measured place."], "notes_on_the_results": {"notes": ["Relaxed IrGe: space group Pnma, 8 atoms in the primitive cell, 15.53 Å³ per atom, 14.16 g/cm³", "Neighbours: Ir has 6 Ge at 2.47 to 2.59 Å and 2 Ir at 2.81 Å. Ge has 6 Ir at 2.47 to 2.59 Å [distorted trigonal prism]. The shortest Ge–Ge distance is 3.00 Å.", "Formation energy: −0.320 eV per atom, from fcc Ir (space group Fm-3m) and Ge (space group Fd-3m).", "Magnetism: no moments. No lower state came from starting with parallel spins.", "Band gap (OFR2): none, so it is a metal. The density of states at the Fermi level, averaged over about 0.1 eV, is 0.54 per eV per atom."]}, "run_times": {"this_calculation": ["VASP, OFR2 single point, 2 runs (8 atoms, light settings): 2.0 min (54 k-points, spin-polarised) and 2.5 min (200 k-points) on 4 vCPUs (AMD EPYC).", "VASP, OFR2 single point, 2 runs (8 atoms): 3.0 min (400 k-points) and 3.1 min (200 k-points, spin-polarised, light settings) on 16 vCPUs (AMD EPYC).", "The learned potential PET-OMat, finite-difference Hessian to precondition DFT's relaxation (8 atoms): 8 s on 4 vCPUs (Intel Xeon).", "VASP, OFR2 relaxation (8 atoms, 168 k-points, 4 steps): 4.1 min on 16 vCPUs (AMD EPYC).", "VASP, OFR2 single point with band energies (8 atoms, 360 k-points, bands at 176 k-points): 3.5 min on 16 vCPUs (AMD EPYC).", "Together these used 4.0 vCPU-hours."]}}